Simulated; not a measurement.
{"formula": "PdAu2Te4", "space_group": "Imma", "property": "Bader charges", "method": {"name": "r²SCAN+rVV10, with Bader's analysis of the density", "program": "our DFT code", "known_error": "In our tests on over 100 crystals, our DFT code's and VASP's mean charges of an element differed by 0.01 e in the median, and by about 0.3 e at most, in perchlorates, where our DFT code's match a calculation with all the electrons."}, "notes": ["Sites are numbered by element in the order of the structure's list, and are given only where an element's atoms differ by 0.05 e or more.", "A Bader charge is not an oxidation state: in a salt it's usually smaller, and in an alloy it also counts how the atoms share the space.", "Our own script averages the atoms' charges, and gives any maximum of the density on a bond between two like atoms of a non-metal or metalloid to those atoms.", "Electrons between the atoms, as in an electride, count as an atom's unless the density has a maximum there.", "The values leave out spin–orbit coupling."], "values": {"mean_charges_e": {"Pd": -0.12, "Au": -0.26, "Te": 0.16}, "charges_of_unlike_sites_e": {"Au1": -0.23, "Au2": -0.3, "Te1": 0.26, "Te2": 0.06}, "mean_basin_volumes_Å3": {"Pd": 17.9, "Au": 25.9, "Te": 30.1}}, "structure": {"cell": {"a": 7.676, "b": 7.853, "c": 12.616}, "sites": [["Pd", "4a", 0, 0, 0], ["Au", "4c", 0.25, 0.25, 0.25], ["Au", "4e", 0, 0.25, 0.6507], ["Te", "8h", 0, 0.0162, 0.212], ["Te", "8i", 0.2444, 0.25, -0.0028]], "relaxed_in": "r²SCAN+rVV10", "starting_structure": "a calculated one from the Alexandria database"}, "ground_state": {"method": "r²SCAN+rVV10", "program": "our DFT code", "energy_above_hull_meV_per_atom": 108, "magnetic_order": "none"}, "run_times": {"this_property": ["Our DFT code, r²SCAN+rVV10 single point with Bader charges (14 atoms, 245 k-points): 51 s on 16 vCPUs (Intel Xeon)."]}}